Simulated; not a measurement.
{"formula": "CaYZn2Al2", "space_group": "P-3m1", "property": "orbital make-up of the electronic states", "method": {"name": "r²SCAN, with Löwdin's projections of the states", "program": "our DFT code", "known_error": "In our tests on 61 crystals, our DFT code and VASP agreed within 0.05 eV on a centre and 1 point on a share nine times in ten, but another choice of orbitals often changes a share by 10 to 60% of itself, and typically moves a centre by 0.1 eV, or by 0.3 for an early metal's d and 0.7 for a metal's p."}, "notes": ["Our DFT code projects the states on free atoms' orbitals, made orthogonal by Löwdin's method, and our own script averages over energy, so counts and shares are approximate.", "A shell's centre is the mean energy of the middle 80% of its filled states, over all its element's atoms, and its marks are the means around their 10% and 90% points. Its count includes its share of the bonds, so a formally empty shell has one too.", "In our tests against measurement (in arXiv:1505.05245 and arXiv:2007.11150), r²SCAN put the d states of Zn and Cd 1.6 to 3.2 eV too high.", "Energies are from the Fermi level, and states are counted down to −17 eV. A shell may have gaps between its marks, so its centre is a mean and needn't be a level. Weight in a distant band can pull a mark far out, and the centre too.", "Densities of states are of both spins, and are converged to about 5%, except beside narrow peaks and in dips. Those at the Fermi level are averaged over about 0.1 eV, so beside a steep edge they take in its tail.", "The rest of the states lies in shells that aren't named, such as most elements' outer s, or in no orbital, as between the atoms. Most metals' empty p shells aren't projected on, so their neighbours' counts and shares take in part of that weight.", "The empty d shell of Ca is projected on for the shares, and not for the counts.", "The d shells of Ca and Y are wide enough to take in part of the neighbours' states, so their weight in the filled states and at the Fermi level can be too high."], "values": {"filled_shells": {"Y 4d": {"electrons_per_atom": 2.6, "centre_eV": -2.28, "lower_mark_eV": -5.7, "upper_mark_eV": -0.4}, "Zn 3d": {"electrons_per_atom": 9.9, "centre_eV": -7.43, "lower_mark_eV": -7.6, "upper_mark_eV": -7.3}, "Al 3p": {"electrons_per_atom": 3.0, "centre_eV": -2.06, "lower_mark_eV": -5.5, "upper_mark_eV": -0.6}}, "states_at_the_fermi_level_per_eV_per_atom": 0.4, "mean_states_per_eV_per_atom_in_ranges_from_the_fermi_level": {"−1.5 to 0 eV": 0.53, "−0.3 to 0 eV": 0.39, "0 to 0.3 eV": 0.39, "0 to 1.5 eV": 0.43}, "shares_at_the_fermi_level_percent": {"Al 3p": 38, "Y 4d": 27, "Ca 3d": 18, "Zn 3d": 1, "the rest": 16}, "states_at_the_fermi_level_per_eV_per_atom_of_its_element": {"Ca 3d": 0.44, "Y 4d": 0.66, "Zn 3d": 0.014, "Al 3p": 0.45}}, "structure": {"cell": {"a": 4.499, "c": 7.366}, "sites": [["Ca", "1a", 0, 0, 0], ["Y", "1b", 0, 0, 0.5], ["Zn", "2d", "1/3", "2/3", 0.2823], ["Al", "2d", "1/3", "2/3", 0.7206]], "relaxed_in": "r²SCAN", "starting_structure": "a calculated one from the Alexandria database"}, "ground_state": {"method": "r²SCAN", "program": "our DFT code", "energy_above_hull_meV_per_atom": 24, "magnetic_order": "none"}, "notes_on_the_results": {"notes": ["Within 1.5 eV of the Fermi level the density of states, per eV and atom and averaged over about 0.1 eV, is highest (0.82) at −1.05 eV. It stays above half of that from −1.93 to −0.78 eV, which reaches beyond those 1.5 eV. Within 1.5 eV of the Fermi level it is lowest (0.33) at the upper end of that range."]}, "run_times": {"this_property": ["Our DFT code, r²SCAN single point with density of states, 2 runs (6 atoms, 405 k-points, 2,601-point k-mesh for the density of states): 9 to 10 s each on 16 vCPUs (AMD EPYC).", "Of these, the runs added for the analysis of the shells (methods run: r²SCAN) used 2.7 vCPU-minutes.", "Of these, the runs added for the analysis of the Fermi level (methods run: r²SCAN) used 2.4 vCPU-minutes.", "A calculation may also rest on runs that weren't added for it."]}}